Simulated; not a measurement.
{"formula": "BaSi2", "space_group": "Pnma", "property": "Seebeck coefficient against doping and temperature", "of": {"carriers": "electrons"}, "method": {"name": "Boltzmann equation at a constant relaxation time, on HSE06's bands with spin–orbit coupling, as our own script fitted them to its levels and r²SCAN's", "program": "The DFT code and BoltzTraP2 26.3.1", "known_error": "In our only tests with gaps over 1 eV in r²SCAN, on three oxides and TiCoSb, whose gaps reach 2.2 eV, it fell short of all 14 measured coefficients, typically by a third. Our checks add no k-points between the lines that a note describes, so a value can occasionally be off by several times what they show, above all where many bands cross near an edge, as in a supercell."}, "notes": ["Each mass is that of one parabolic band with as many electrons and the same conductivity or Seebeck coefficient.", "The values without an axis are for grains of all orientations side by side.", "While one sign of carrier conducts, the coefficient depends on how the relaxation time changes with energy, and not on its length. The second set of values has scattering in proportion to the density of states, which in doped crystals missed measurements by more, nearly always falling short, and sometimes had the wrong sign.", "Doping only moves the Fermi level in the static crystal's bands, which is crude at 10²¹ per cm³. Phonon drag and polarons are left out, and whether the crystal can be so doped or so heated isn't calculated."], "caution": "The crystal's structure or ground state is in some doubt; see the notes after the results.", "values": {"net_doping_per_cm3": [1e+18, 1e+19, 1e+20, 1e+21], "seebeck_coefficient_microvolt_per_K": {"300 K": [-517, -324, -167, -81], "600 K": [-669, -471, -284, -129], "900 K": [-723, -535, -340, -158]}, "seebeck_coefficient_with_scattering_by_density_of_states_microvolt_per_K": {"300 K": [-423, -228, -57, -35], "600 K": [-549, -352, -166, -64], "900 K": [-614, -434, -242, -100]}, "seebeck_coefficient_by_axis_microvolt_per_K": {"a": {"300 K": [-509, -316, -163, -85], "600 K": [-667, -470, -283, -131], "900 K": [-703, -533, -338, -156]}, "b": {"300 K": [-540, -348, -196, -86], "600 K": [-692, -495, -304, -134], "900 K": [-743, -549, -352, -164]}, "c": {"300 K": [-504, null, null, null], "600 K": [null, null, null, null], "900 K": [null, null, null, null]}}, "conductivity_over_relaxation_time_1e18_per_ohm_m_s": {"300 K": [0.047, 0.46, 3.8, 24], "600 K": [0.03, 0.3, 2.8, 22], "900 K": [0.024, 0.24, 2.3, 20]}, "conductivity_over_relaxation_time_by_axis_1e18_per_ohm_m_s": {"a": {"300 K": [0.03, 0.29, 2.3, 14], "600 K": [0.018, 0.18, 1.7, 13], "900 K": [0.015, 0.14, 1.4, 12]}, "b": {"300 K": [0.046, 0.46, 4.2, 35], "600 K": [0.037, 0.37, 3.6, 32], "900 K": [0.032, 0.32, 3.1, 28]}, "c": {"300 K": [0.064, null, null, null], "600 K": [null, null, null, null], "900 K": [null, null, null, null]}}, "undoped_seebeck_coefficient_microvolt_per_K": {"600 K": null, "900 K": null}, "undoped_seebeck_coefficient_with_scattering_by_density_of_states_microvolt_per_K": {"600 K": 329, "900 K": 196}, "undoped_seebeck_coefficient_by_axis_microvolt_per_K": {"a": {"600 K": 608, "900 K": 400}, "b": {"600 K": -449, "900 K": -478}, "c": {"600 K": null, "900 K": null}}, "undoped_conductivity_over_relaxation_time_1e18_per_ohm_m_s": {"600 K": 3e-05, "900 K": 0.0034}, "undoped_conductivity_over_relaxation_time_by_axis_1e18_per_ohm_m_s": {"a": {"600 K": 3.4e-05, "900 K": 0.004}, "b": {"600 K": 2.7e-05, "900 K": 0.0033}, "c": {"600 K": 2.7e-05, "900 K": null}}, "undoped_carriers_of_each_sign_per_cm3": {"600 K": 480000000000000.0, "900 K": 7.6e+16}, "fermi_level_above_the_conduction_band_bottom_eV": {"300 K": [-0.09, -0.02, 0.05, 0.17], "600 K": [-0.26, -0.14, -0.01, 0.15], "900 K": [-0.46, -0.28, -0.1, 0.11]}, "conductivity_mass_in_electron_masses": {"300 K": [0.6, 0.62, 0.74, 1.2], "600 K": [0.94, 0.95, 1.0, 1.3], "900 K": [1.2, 1.2, 1.2, 1.4]}, "seebeck_mass_in_electron_masses": {"300 K": [1.2, 1.2, 1.5, 2.8], "600 K": [1.9, 2.0, 2.1, 2.5], "900 K": [2.1, 2.1, 2.2, 2.2]}, "highest_power_factor_over_relaxation_time_1e10_W_per_m_K2_s": {"300 K": 16, "600 K": 37, "900 K": 50}, "doping_at_that_power_factor_per_cm3": {"300 K": 9e+20, "600 K": 8e+20, "900 K": 9e+20}, "seebeck_coefficient_at_that_power_factor_microvolt_per_K": {"300 K": -84, "600 K": -146, "900 K": -170}, "with_a_coefficient_of_at_least_100_microvolt_per_K": {"highest_power_factor_over_relaxation_time_1e10_W_per_m_K2_s": {"300 K": 15}, "doping_at_that_power_factor_per_cm3": {"300 K": 6e+20}, "seebeck_coefficient_at_that_power_factor_microvolt_per_K": {"300 K": -100}}, "gap_of_these_bands_eV": 1.28}, "structure": {"cell": {"a": 9.019, "b": 6.762, "c": 11.604}, "sites": [["Ba", "4c", 0.0142, 0.25, 0.1922], ["Ba", "4c", 0.3418, 0.25, 0.9047], ["Si", "4c", 0.1981, 0.25, 0.4668], ["Si", "4c", 0.4141, 0.25, 0.5897], ["Si", "8d", 0.1948, 0.0733, 0.6446]], "relaxed_in": "r²SCAN", "starting_structure": "a measured one from the Crystallography Open Database"}, "ground_state": {"method": "r²SCAN", "program": "dft", "energy_above_hull_meV_per_atom": 0, "magnetic_order": "none"}, "notes_on_the_results": {"notes": ["The bands are r²SCAN's, corrected by a fit to HSE06's own levels at 35 k-points. Near the edges the fit misses a point that is left out of it by about 2 meV, on average.", "The bands have a gap of 1.28 eV, against a gap of 1.03 eV in r²SCAN with spin–orbit coupling.", "Within 0.3 eV of their bottom, the conduction bands have minima at the zone-boundary point k = (0, 0.5, 0.5) (one valley, shared by 2 bands), at a point near k = (0, 0.45, 0.03) (2 valleys, 0.08 eV higher) and at the zone-boundary point k = (0.5, 0.5, 0.5) (one valley, 0.24 eV higher). Here k is in the reciprocal axes of the conventional cell. Valleys with a barrier of under 15 meV between them count as one. Where two bands cross, the interpolation can make the crossing look like a valley.", "The sums count the calculated bands' states within 1.2 eV of the band edges, with BoltzTraP2's limit on the Fermi function's argument (fd._FD_XMAX) set to 60. For the second set, our script finds the mean squared velocity at each energy in bins of 0.005 meV, on up to eight randomly shifted k-meshes.", "BoltzTraP2 interpolated the bands from 411 k-points that symmetry leaves distinct, and misses further points near the edges by about 4 meV. The crystal's lattice planes lie up to 11.6 Å apart, so each k-point near a band edge was put on a line of 12 across the zone, at right angles to those planes. As a check, the sums were repeated with lines of half as many, and with a Fourier series that is smoother from one line to the next, each time with other random shifts. That changes the given tables of Seebeck coefficients and conductivities by 5% or less, with a coefficient's size taken as at least 86 μV/K and at most 500. Any that it changes by over 5%, or doesn't give, is null, as is an axis's coefficient wherever its conductivity is. So is any mass or power factor that rests on one, or itself changes by over 10%, or whose best doping isn't settled.", "At 900 K and light doping, the undoped crystal's own electrons and holes shrink the second set's values. Those values then hang on the gap.", "The undoped values hang on the gap, and the coefficient above all on the assumption that electrons and holes have the same relaxation time. At 600 and 900 K they hold only for a perfect crystal, since a real one's defects can outnumber so few carriers. At 300 K so few carriers cross the gap that they aren't given.", "The highest power factor is sought among the dopings of 10¹⁷ to 10²¹ per cm³ that give the coefficient the carriers' own sign, and leave the Fermi level within 0.5 eV of the gap. At 300 K its coefficient is under 100 μV/K in size, so the carriers' own conduction of heat would leave a poor thermoelectric.", "The remaining notes are on the crystal's structure and ground state.", "The crystal's relaxation moved far from the starting structure.", "At its size, the gap in r²SCAN is typically 20 to 40% too narrow, by our tests, and can be under half the real one."]}, "run_times": {"this_property": ["r²SCAN+SOC single point with band energies, 9 runs (24 atoms, 18 k-points): from 14 s (bands at 2 k-points) to 4.9 min (bands at 83 k-points) on 16 vCPUs, summing to 16 min.", "Gaussian-process model of a hybrid's correction to the bands, 3 runs: 1 to 2 s each on 4 vCPUs (AMD EPYC), summing to 4 s.", "HSE06+SOC single point with band energies, 3 runs (24 atoms, 8 k-points, light settings): from 3.4 min (bands at 9 k-points) to 4.0 min (bands at 12 k-points) on 32 vCPUs (AMD EPYC), summing to 11 min.", "BoltzTraP2, band interpolation and Boltzmann transport, 3 runs (24 atoms, 22 bands): from 19 s to 32 s (both of those: 411 irreducible k-points) on 4 vCPUs (AMD EPYC), summing to 75 s.", "BoltzTraP2, band interpolation and search for valleys (24 atoms, 22 bands, 168 irreducible k-points): 7 s on 4 vCPUs (AMD EPYC).", "Together these used 10 vCPU-hours."]}}